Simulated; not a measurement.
{"formula": "AgPdP2O7", "space_group": "C2", "property": "relaxed structure and formation energy", "method": {"name": "r²SCAN", "program": "dft", "known_error": "On oxides and halides in our tests, it missed measured formation enthalpies by 0.07 eV per atom and volumes by 1% on average. Its competing phases and elements may have used one too. Put on one zero, their energies agreed within 0.13 meV per atom in nine of ten, but about one magnetic run in fifty ended in another state."}, "notes": ["DFT took every step of the relaxation. No distortion of lower symmetry was looked for, except any that an order of spins or orbitals brings, so the crystal may be unstable against one.", "The hull is built from a list of measured and predicted phases of these elements, in the same method. Most of those were relaxed by a learned potential and then loosely by DFT, which in a few left the potential's cell as it was.", "In our tests the cohesive energies of 22 transition metals missed by 0.4 eV per atom on average, and a compound carries its elements' errors in proportion.", "A label such as O1 counts that element's sites, in the structure's order.", "Our list of phases has no other structure of this formula, so none was compared.", "Its gap is called direct or indirect in the zone of the magnetic cell, which is twice as large as the crystal's primitive cell and folds its bands.", "r²SCAN can choose the wrong magnetic order, or give one to a crystal that really has none."], "caution": "Some of these results are doubtful; see the notes after them.", "values": {"formation_energy_eV_per_atom": -1.58, "energy_above_hull_meV_per_atom": 40, "cohesive_energy_eV_per_atom": 4.64, "band_gap_eV": 0.26, "gap_is_direct": false, "least_direct_gap_eV": 0.31, "density_g_per_cm3": 4.86, "volume_Å3_per_atom": 12.05, "magnetic_order": "antiferromagnetic", "kind_of_order_is_decided_in_this_method": true, "net_moment_μB_per_formula_unit": 0.0, "dimensions_of_bonding": 3, "is_polar": true, "nearest_neighbours_Å": {"P–O": 1.5, "Pd–O": 2.12, "Ag–O": 2.2}, "neighbours": {"Ag": "6 O (2 at 2.20, 2 at 2.24 and 2 at 2.75 Å) [2 more O at 3.10 Å]", "Pd": "6 O (2 at 2.12, 2 at 2.13 and 2 at 2.28 Å) [PdO₆ octahedron, angles 80 to 108°]", "P": "4 O at 1.50 to 1.60 Å", "O1": "2 P at 1.60 Å (149° apart)", "O2 and O4": "1 P at 1.53 to 1.54 Å, 1 Pd at 2.12 to 2.28 Å and 1 Ag at 2.20 to 2.24 Å", "O3": "1 P at 1.50 Å, 1 Pd at 2.13 Å (P–O–Pd 149°) and 1 Ag at 2.75 Å"}, "shortest_distances_of_other_pairs_Å": {"Ag–Pd": 3.42}, "lowest_mixture_of_other_formulas": [{"formula": "Ag2PdP2O7", "space_group": "C2/c", "share_of_atoms": 0.545, "formation_energy_eV_per_atom": -1.544, "structure_is_from": "the Materials Project"}, {"formula": "PdP2O7", "space_group": "P2_1/c", "share_of_atoms": 0.455, "formation_energy_eV_per_atom": -1.712, "structure_is_by_analogy": true}], "energy_above_that_mixture_meV_per_atom": 40}, "structure": {"cell": {"a": 6.896, "b": 8.82, "c": 4.496, "beta": 104.25}, "sites": [["Ag", "2a", 0, 0, 0], ["Pd", "2a", 0, 0.3873, 0], ["P", "4c", 0.2039, 0.7105, 0.4167], ["O", "2b", 0, 0.7585, 0.5], ["O", "4c", 0.1361, 0.2023, 0.2756], ["O", "4c", 0.1861, 0.5582, 0.2613], ["O", "4c", 0.2418, 0.8448, 0.2242]], "relaxed_in": "r²SCAN", "before_relaxation": {"source": "a calculated one from the Open Quantum Materials Database", "space_group": "C2", "cell": {"a": 6.859, "b": 8.671, "c": 4.49, "beta": 102.84}, "sites": [["Ag", "2a", 0, 0, 0], ["Pd", "2a", 0, 0.3898, 0], ["P", "4c", 0.2057, 0.7151, 0.4179], ["O", "2b", 0, 0.7706, 0.5], ["O", "4c", 0.1352, 0.2063, 0.2784], ["O", "4c", 0.1846, 0.5565, 0.2714], ["O", "4c", 0.2476, 0.8504, 0.2197]]}}, "notes_on_the_results": {"notes": ["Through its 6 O, Ag shares edges with 3 Pd, and corners with 6 P. Through its 6 O, Pd shares edges with 3 Ag, and corners with 6 P. Through its 4 O, P shares corners with 3 Ag, 3 Pd and 1 P (P–O–P 149°).", "Started from a learned potential's guess instead, DFT relaxes the crystal into another form, which isn't clearly lower.", "The formation energy is relative to fcc Ag, fcc Pd (ferromagnetic in r²SCAN, unlike the real metal; the moments lower that metal by about 10 meV per Pd atom), black P (measured enthalpies usually start from red P or else from white P, which lies higher) and O₂ molecules.", "Without a U, the gap in r²SCAN of a compound with moments on an open d shell can be several times too narrow."]}, "run_times": {"relaxation_and_ground_state": ["The learned potential PET-MAD, first guess at the structure, which DFT may not use (11 atoms): 15 s on 4 vCPUs (AMD EPYC).", "r²SCAN single point, 10 runs: from 15 s (11 atoms, 192 k-points, light settings) to 33 s (22 atoms, 36 k-points, spin-polarised) on 4 vCPUs, summing to 3.9 min.", "r²SCAN single point, 22 runs (spin-polarised): from 10 s to 62 s (both of those: 22 atoms, 96 k-points, light settings) on 16 vCPUs, summing to 9.2 min.", "r²SCAN relaxation, 5 runs (spin-polarised): from 16 s (11 atoms, 120 k-points, 6 steps) to 97 s (22 atoms, 144 k-points, 9 steps) on 16 vCPUs (AMD EPYC), summing to 4.2 min.", "r²SCAN single point, 5 runs (22 atoms, 96 k-points, spin-polarised, light settings): 17 to 69 s each on 16 vCPUs (AMD EPYC), summing to 3.6 min.", "r²SCAN single point with band energies, 2 runs (22 atoms, 360 k-points, spin-polarised): 32 s (bands at 23 k-points) and 1.7 min (bands at 147 k-points) on 16 vCPUs (AMD EPYC).", "Together these used 5.4 vCPU-hours."]}}